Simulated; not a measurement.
{"formula": "Ge4Se3S", "space_group": "P-1", "property": "a dopant's or impurity's charge states, levels and formation energy", "of": {"defect": "Sn on Ge's site", "site": ["Ge", "2i", 0.2437, 0.8702, 0.3798]}, "series": ["Guests on Ge's site in Ge4Se3S (P-1)", "Sn on Ge's site in different crystals"], "results": {"r²SCAN+rVV10": {"method": {"name": "r²SCAN+rVV10 supercell at one k-point, searched from several starting structures in PBEsol, corrected for its size, and set against HSE06's band edges, with the energies of the states that are stable or nearly so from a larger supercell of 144 atoms at four k-points", "program": "VASP 6.6.1 for the supercells and the alignment of the band edges, and our DFT code for the host's permittivities, gap in HSE06 and competing phases, with our own scripts for the search, the relaxations and the size correction", "known_error": "As it's run here, against 16 measured levels of s and p elements on a site (12 in Si or Ge), this method was 0.09 eV off on average, or 7% of the gap (34% at worst), where guessing mid-gap is 31% off. That passed our mark. It gave no value for 2 more. The tests of the method as it's run here weren't blind: the calculation, and our rules for which values count, were refined after results on those cases had been seen, though nothing was fitted to them. Formation energies were checked only for 8 interstitial 3d metals in Si, and were 0.43 eV (16%) from measured ones on average, and mostly too low.", "formation_energies": "They are VASP's, all lowered by 0.01 eV, which is our DFT code's difference from it on single points at a charge of 0, each with its own elements. That is because VASP's PAW files here are lighter."}, "values": {"host_band_gap_in_HSE06_eV": 1.46, "stable_charges": [0], "transition_levels": [], "formation_energy_with_fermi_level_at_valence_band_top_eV": {"0": -0.03}, "formation_energy_with_fermi_level_in_mid_gap_eV": -0.03, "growth_for_these_energies": {"favours_the_defect": "most", "chemical_potentials_from_elements_at_0_K_eV": {"Sn": -0.47, "Ge": 0.0}, "in_equilibrium_with": ["the phases into which the crystal would decompose, in its place", "solid GeSe from Alexandria", "solid SnSe from the Materials Project"]}}, "bader_charges": {"method": "Bader's partition of r²SCAN+rVV10's density in our DFT code, on VASP's structures and spins, in units of e. They are usually much smaller than formal charges.", "by_the_cell's_charge": {"0": {"guest": 0.95, "atom_that_it_replaces": 0.75, "nearest_neighbours": [{"element": "Se", "count": 2, "mean_charge": -0.73, "in_the_perfect_crystal": -0.68}, {"element": "S", "count": 1, "mean_charge": -0.9, "in_the_perfect_crystal": -0.86}]}}}, "second_code": {"method": "Our DFT code repeated the stable states in r²SCAN+rVV10 as single points on VASP's structures and spins, with its own PAW files and its own energies of the elements. It then searched each for a lower electronic state, with the spin free and the atoms held. The structures, the band edges, any change in a larger supercell and any hydrogen-like estimate are taken from the first calculation, so those aren't checked.", "formation_energy_from_the_elements_in_mid_gap": {"VASP_eV": -0.48, "dft_eV": -0.5, "difference_as_percent": -3.1}, "search_by_charge": {"0": "It found no state more than 0.05 eV lower."}}}, "HSE06": {"method": {"name": "HSE06 supercell at one k-point, with the atoms relaxed from where r²SCAN+rVV10 left them after a search in PBEsol, and corrected for its size, with r²SCAN+rVV10's changes of energy in a larger supercell of 144 atoms at four k-points", "program": "Our DFT code, after the semilocal runs in VASP 6.6.1, with our own scripts for the search, the relaxations and the size correction", "known_error": "As it's run here, against 18 measured levels of s and p elements on a site (13 in Si or Ge), this method was 0.08 eV off on average, or 9% of the gap (36% at worst), and mostly too high, where guessing mid-gap is 32% off. That passed our mark. The tests of the method as it's run here weren't blind: the calculation, and our rules for which values count, were refined after results on those cases had been seen, though nothing was fitted to them."}, "values": {"host_band_gap_eV": 1.47, "stable_charges": [0], "transition_levels": []}}, "DD-RSH-CAM": {"method": {"name": "DD-RSH-CAM supercell at one k-point, with the atoms relaxed from where r²SCAN+rVV10 left them after a search in PBEsol, and corrected for its size, with r²SCAN+rVV10's changes of energy in a larger supercell of 144 atoms at four k-points", "program": "Our DFT code, after the semilocal runs in VASP 6.6.1, with our own scripts for the search, the relaxations and the size correction", "known_error": "As it's run here, against 16 measured levels of s and p elements on a site (13 in Si or Ge), this method was 0.10 eV off on average, or 10% of the gap (42% at worst), and mostly too high, where guessing mid-gap is 31% off. That passed our mark. It gave no value for 2 more. The tests of the method as it's run here weren't blind: the calculation, and our rules for which values count, were refined after results on those cases had been seen, though nothing was fitted to them."}, "values": {"host_band_gap_eV": 1.41, "stable_charges": [0], "transition_levels": []}}}, "agreement": "The functionals r²SCAN+rVV10, HSE06 and DD-RSH-CAM agree that this defect stays neutral, with no donor or acceptor level. These results aren't independent: the hybrids start from r²SCAN+rVV10's structures and spins, or from each other's, and try no other charge, and r²SCAN+rVV10 takes HSE06's band edges.", "formation_energy_from_the_elements_in_mid_gap": {"about": "The guest comes from its element at 0 K, and any atom that it replaces returns to its own, so no compound limits their chemical potentials. The Fermi level is in the middle of HSE06's gap, and each method has its own lowest charge there. The elements have r²SCAN's structures and magnetic orders in each method, but for weak moments and moves worth under 0.05 eV, and any change that r²SCAN found in a larger supercell is added in each. Unless it's noted otherwise, the r²SCAN and rev-vdW-DF2 values are VASP's, shifted by our DFT code's difference from it on single points in r²SCAN. The HSE06 value comes from the same code and supercells as its levels, with no dispersion forces. The rev-vdW-DF2 value comes from single points in VASP on r²SCAN's structures and spins, at each charge within 0.5 eV of the lowest in r²SCAN. HSE06's and rev-vdW-DF2's formation energies haven't been checked against measurements.", "r²SCAN+rVV10": {"program": "VASP, shifted towards our DFT code", "charge": 0, "energy_eV": -0.5}, "HSE06": {"program": "our DFT code", "charge": 0, "energy_eV": -0.4, "by_charge_with_fermi_level_at_valence_band_top_eV": {"0": -0.4}}, "rev-vdW-DF2": {"program": "VASP, shifted towards our DFT code", "charge": 0, "energy_eV": -0.34}, "agreement": {"on_the_sign": "they agree", "spread_eV": 0.16, "spread_as_percent_of_the_mean_size": 39}}, "explaining_quantities": {"about": "These are for the first supercell, and the charges that came out stable, except those whose energy is only an estimate. Each functional relaxes from the last one's structure, and stops once it's predicted to gain under 8 meV more (16 in r²SCAN, after its first step), so distances may be a few hundredths of an Å off its own minimum, or still the last one's. One k-point can split bonds that should be equal, by as much as 6% for a soft centre in a narrow gap, and so a splitting of that size doesn't show a real distortion. A guest's move off its site may be false too. Orbitals are Kohn–Sham ones at the supercell's one k-point, which misses the band edges, and count from that functional's own valence-band top with no correction for the cell's charge, so they aren't transition levels. The nearest atoms needn't all be bonded.", "host_band_edges_on_r²SCAN+rVV10's_structure_with_the_mean_potentials_aligned": {"r²SCAN+rVV10": {"valence_band_top_eV": 0.0, "conduction_band_bottom_eV": 1.1}, "HSE06": {"valence_band_top_eV": -0.16, "conduction_band_bottom_eV": 1.3}}, "host_static_permittivity_in_r²SCAN_principal_values": [17.0, 17.6, 21.9], "r²SCAN+rVV10": {"moments_and_shares": "within VASP's atomic spheres", "nearest_atoms_of_the_replaced_atom_Å": {"S": [2.44], "Se": [2.56, 2.58]}, "by_charge": {"0": {"no_atom_moved_in_this_functional": true, "nearest_atoms_Å": {"S": [2.63], "Se": [2.73, 2.78]}, "guest_off_its_site_Å": 0.17, "largest_move_of_a_host_atom_Å": 0.12, "the_cell's_moment_μB": 0, "highest_filled_orbital": {"eV": -0.15, "percent_on_the_guest": 2}, "lowest_empty_orbital": {"eV": 1.23, "percent_on_the_guest": 3}}}}, "HSE06": {"moments_and_shares": "Hirshfeld's and Voronoi's, in our DFT code", "nearest_atoms_of_the_replaced_atom_Å": {"S": [2.43], "Se": [2.56, 2.56]}, "by_charge": {"0": {"nearest_atoms_Å": {"S": [2.63], "Se": [2.73, 2.77]}, "guest_off_its_site_Å": 0.18, "largest_move_of_a_host_atom_Å": 0.12, "the_cell's_moment_μB": 0, "highest_filled_orbital": {"eV": -0.15, "percent_on_the_guest": 2}, "lowest_empty_orbital": {"eV": 1.6, "percent_on_the_guest": 2}}}}, "DD-RSH-CAM": {"moments_and_shares": "Hirshfeld's and Voronoi's, in our DFT code", "nearest_atoms_of_the_replaced_atom_Å": {"S": [2.44], "Se": [2.56, 2.57]}, "by_charge": {"0": {"nearest_atoms_Å": {"S": [2.64], "Se": [2.74, 2.78]}, "guest_off_its_site_Å": 0.18, "largest_move_of_a_host_atom_Å": 0.12, "the_cell's_moment_μB": 0, "highest_filled_orbital": {"eV": -0.13, "percent_on_the_guest": 1}, "lowest_empty_orbital": {"eV": 1.55, "percent_on_the_guest": 2}}}}}, "structure": {"host": {"relaxed_in": "r²SCAN+rVV10", "relaxed_by": "our DFT code", "cell": {"a": 5.879, "b": 5.879, "c": 11.485, "alpha": 101.76, "beta": 102.22, "gamma": 100.71}, "sites": [["Ge", "2i", 0.1277, 0.246, 0.1248], ["Ge", "2i", 0.2418, 0.616, 0.6208], ["Ge", "2i", 0.2437, 0.8702, 0.3798], ["Ge", "2i", 0.3627, 0.2547, 0.8678], ["Se", "2i", 0.2075, 0.697, 0.1512], ["Se", "2i", 0.2975, 0.8064, 0.8498], ["Se", "2i", 0.3033, 0.2989, 0.3545], ["S", "2i", 0.1889, 0.2112, 0.6502]], "starting_structure": "an ordered model of a disordered alloy, made by putting other elements into a structure from the Materials Project or the Crystallography Open Database and relaxing it with the learned potential PET-OMat"}, "defect_in_r²SCAN+rVV10": {"supercell_vectors_Å": [[-11.759, 0.017, -0.021], [3.539, -2.952, -10.849], [-3.71, -11.548, 0.007]], "the_16_nearest_atoms_from_the_guest_by_charge_Å": {"0": [["S", -2.56, -0.37, -0.5], ["Se", -0.11, 2.68, -0.46], ["Se", 0.47, -0.35, -2.71], ["Ge", -0.41, -2.17, 2.47], ["Ge", 2.08, 0.83, 2.46], ["S", -1.46, 1.24, 2.77], ["Se", 0.97, -3.22, -0.47], ["S", 3.43, -0.36, -0.5], ["Ge", -2.45, -2.77, -0.17], ["Se", 2.11, -1.71, 2.75], ["Ge", 2.4, 3.04, -0.16], ["Ge", -2.91, -0.01, -2.87], ["Ge", 2.99, -0.01, -2.89], ["Ge", 0.55, -2.87, -2.98], ["Ge", -0.54, 2.93, -2.97], ["Ge", 3.48, -2.77, -0.15]]}}}, "notes": {"on all the methods": ["Charges from +2 to −2 were calculated, in a supercell of 64 atoms whose images lie 11.8 Å apart. There, at one mean-value k-point, away from Γ, VASP relaxed 63 defect structures with PBEsol, and then, with r²SCAN+rVV10, the best at each charge that the defect held. A relaxation stops, often at its first step in the second functional, once it is predicted to gain under 4 meV more in the first or 8 meV in the second (16 after its first step), and that gain is counted. One that runs out of steps may have up to 50 meV left. The size correction (after Kumagai and Oba) uses a static permittivity of 17 to 22 by axis. Of the structures in PBEsol, 4 began from random distortions on the reported site, at a charge of 0. Where PBEsol left other forms near the best there, the lowest few were relaxed in r²SCAN+rVV10 too. That stage found no clearly lower state that is counted. Each of three sites of Ge had its own search through the charges. The numbers here are for the site Ge3, on which the defect costs least in r²SCAN+rVV10, to within 0.1 eV, in mid-gap. Of the four sites that Ge has, only three were calculated.", "The levels on the other sites are only for information, and are from r²SCAN+rVV10's energies in the first supercell, counted from HSE06's valence-band top. On Ge2 it costs 0.01 eV more in mid-gap, and has no level in the gap. On Ge1 it costs 0.07 eV more in mid-gap, and has no level in the gap.", "An electron that might trap itself beside it wasn't sought.", "Only the nearest neighbours are listed, so longer bonds may be left out.", "An element's sites are numbered in the order in which the structure lists them.", "Every value leaves out spin–orbit coupling, which in r²SCAN+rVV10 hardly changes the host's gap.", "The host was relaxed with its symmetry kept. On a coarser k-mesh that both codes took, VASP's gap with the supercell's PAW files differs from our DFT code's in HSE06 by −0.006 eV (−0.4%), and in DD-RSH-CAM by +0.026 eV (+1.8%).", "DD-RSH-CAM's share of exact exchange comes from the electronic permittivity in r²SCAN, and wasn't made self-consistent. Fitted to the screening in the random-phase approximation on r²SCAN's bands, its inverse range is 1.24 Å⁻¹.", "The search can still miss a lower structure. In 91 settled defects of a random sample, twelve further random starting structures at each charge that they held lowered the least energy at some Fermi level by over 0.1 eV in 11, in r²SCAN's first supercell. The median of those falls was 0.4 eV (17% of the gap), and the largest 1.9 eV. Counting unstable charges too, 27 of 424 states fell by over 0.1 eV. This record's values include no such further random structures.", "To scale any error here, 0.1 eV is 6.9% of this crystal's gap in HSE06. The tests and other runs of ours that the methods' notes cite mostly used earlier builds of the programs."], "on r²SCAN+rVV10": ["Aligned by the mean electrostatic potential, HSE06's valence-band top lies 0.16 eV below r²SCAN+rVV10's, and its conduction-band bottom 0.19 eV above r²SCAN+rVV10's, whose gap is 1.10 eV with the supercell's settings. Unless it is said below, a deep level stays put while those edges move, so its depth changes by that edge's shift.", "With r²SCAN+rVV10, VASP also relaxed the states that are stable or nearly so in a larger supercell, of 144 atoms whose images lie 15.6 Å apart, and corrected them likewise. That changed their energies by +0.01 eV at 0. In that cell they and the perfect crystal were last relaxed with four k-points in place of one, which by itself changed their energies by up to 0.01 eV. The results include those changes, while the structures are the first cell's. Any other charge takes the change of the nearest one that was repeated. Counting from the valence-band top, the first cell alone gave no level in the gap.", "The defect is neutral at every Fermi level, with no level in the gap.", "At a charge of 0, it has 1 S at 2.63 Å and 2 Se at 2.73 to 2.78 Å, where Ge had 1 S at 2.43 Å and 2 Se at 2.56 Å.", "These energies put the crystal 31 meV per atom above its competing phases of other formulas, so it is taken as level with them, which narrows the chemical potentials' range or fixes them.", "When neutral it costs about nothing, so it mixes freely with the host.", "The chemical potentials rest on energies at 0 K in r²SCAN+rVV10, by our DFT code, of the elements, the host and any competing phases, each relaxed within its symmetry and searched for lower magnetic states in small cells. Those phases were picked from lists of known and predicted crystals by earlier calculations and learned potentials' estimates, so one may have been missed. Unmeasured cells that seem to be only the host with a little of the guest weren't counted.", "The formation energy depends only on the difference between the two chemical potentials, and other pairs may give the same."], "on HSE06": ["Our DFT code then relaxed the perfect cell and one of the defect's structures in HSE06, on the same lattice but without dispersion forces. The perfect cell's atoms moved by up to 0.02 Å, which gained 0.02 eV, and the defect's structures were given the same moves beforehand. The valence-band top and the gap of 1.47 eV are HSE06's by our DFT code for the crystal's own cell, whose atoms were relaxed likewise, but on a k-mesh and with its symmetry kept. That widened the gap by 0.01 eV.", "At each structure's end our DFT code searched for a lower electronic state, with the net spin free. The atoms were held in that search, so it can miss a state that is lower only once they have moved. For the states that count it found none more than 0.03 eV lower.", "With r²SCAN+rVV10, VASP also relaxed the states that are stable or nearly so in a larger supercell, of 144 atoms whose images lie 15.6 Å apart, and corrected them likewise. That changed their energies by +0.01 eV at 0. In that cell they and the perfect crystal were last relaxed with four k-points in place of one, which by itself changed their energies by up to 0.01 eV. HSE06 wasn't run in that cell, and its energies at those charges are given the same changes. Any other charge takes the change of the nearest one that was repeated.", "The defect is neutral at every Fermi level, with no level found in the gap. No positive state was found to be stable in the gap. No negative state was found to be stable in the gap.", "Counting from the valence-band top, the study from r²SCAN+rVV10's energies, in HSE06's gap of 1.46 eV on r²SCAN's structure, has no level in the gap.", "At a charge of 0, it has 1 S at 2.63 Å and 2 Se at 2.73 to 2.77 Å, where Ge had 1 S at 2.43 Å and 2 Se at 2.56 Å.", "The defect's own relaxation in HSE06 gained 0.00 eV at 0."], "on DD-RSH-CAM": ["Our DFT code then relaxed the perfect cell and one of the defect's structures in DD-RSH-CAM, on the same lattice but without dispersion forces. The perfect cell's atoms moved by up to 0.02 Å, which gained 0.01 eV, and the defect's structures were given the same moves beforehand. The valence-band top and the gap of 1.41 eV are DD-RSH-CAM's by our DFT code for the crystal's own cell, whose atoms were relaxed likewise, but on a k-mesh and with its symmetry kept. That hardly changed the gap. DD-RSH-CAM's share of exact exchange falls from 100% at short range to 8% at long range, which is the inverse of the crystal's electronic permittivity, and is half way between at 0.4 Å.", "At each structure's end our DFT code searched for a lower electronic state, with the net spin free. The atoms were held in that search, so it can miss a state that is lower only once they have moved. For the states that count it found none more than 0.03 eV lower.", "With r²SCAN+rVV10, VASP also relaxed the states that are stable or nearly so in a larger supercell, of 144 atoms whose images lie 15.6 Å apart, and corrected them likewise. That changed their energies by +0.01 eV at 0. In that cell they and the perfect crystal were last relaxed with four k-points in place of one, which by itself changed their energies by up to 0.01 eV. DD-RSH-CAM wasn't run in that cell, and its energies at those charges are given the same changes. Any other charge takes the change of the nearest one that was repeated.", "The defect is neutral at every Fermi level, with no level found in the gap. No positive state was found to be stable in the gap. No negative state was found to be stable in the gap.", "Counting from the valence-band top, the study from r²SCAN+rVV10's energies, in HSE06's gap of 1.5 eV, has no level in the gap.", "At a charge of 0, it has 1 S at 2.64 Å and 2 Se at 2.74 to 2.78 Å, where Ge had 1 S at 2.43 Å and 2 Se at 2.56 Å.", "The defect's own relaxation in DD-RSH-CAM gained 0.01 eV at 0."]}, "run_times": ["HSE06 single point, with a search for lower states, in our DFT code (64 atoms): 206 s on 8 vCPUs (AMD EPYC).", "HSE06 relaxation, with a search for lower states, in our DFT code, 2 runs (64 atoms): 131 to 976 s each on 8 vCPUs (AMD EPYC, Intel Xeon).", "HSE06 band edges of the host in our DFT code (16 atoms): 18 s on 16 vCPUs (AMD EPYC).", "HSE06 relaxation of the host's own cell in our DFT code (16 atoms): 236 s on 8 vCPUs (Intel Xeon).", "HSE06 band edges of the host in our DFT code (16 atoms): 35 s on 8 vCPUs (AMD EPYC).", "DD-RSH-CAM single point, with a search for lower states, in our DFT code (64 atoms): 311 s on 8 vCPUs (AMD EPYC).", "DD-RSH-CAM relaxation, with a search for lower states, in our DFT code, 2 runs (64 atoms): 286 to 710 s each on 8 vCPUs (AMD EPYC, Intel Xeon).", "DD-RSH-CAM band edges of the host in our DFT code (16 atoms): 32 s on 16 vCPUs (AMD EPYC).", "DD-RSH-CAM relaxation of the host's own cell in our DFT code (16 atoms): 495 s on 8 vCPUs (Intel Xeon).", "DD-RSH-CAM band edges of the host in our DFT code (16 atoms): 177 s on 8 vCPUs (Intel Xeon).", "HSE06 single point of a reference in our DFT code, 2 runs (2 atoms): 12 to 16 s each on 8 vCPUs (AMD EPYC).", "r²SCAN+rVV10 single point, with a search for lower states, in our DFT code, 2 runs (64 atoms): 115 to 227 s each on 8 vCPUs (Intel Xeon).", "r²SCAN+rVV10 single point of a reference in our DFT code, 2 runs (2 atoms): 3 to 5 s each on 8 vCPUs (AMD EPYC, Intel Xeon)."]}